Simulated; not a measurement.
{"formula": "Bi3SbO7", "space_group": "P-1", "property": "infrared spectrum", "method": {"name": "r²SCAN, from the harmonic vibrations at Γ and the Born charges", "program": "dft", "known_error": "In our tests of r²SCAN on 200 measured infrared and Raman lines of 41 crystals, half of the frequencies were within 1.6% and nine in ten within 7%, soft ones worst, but no intensity was compared with a measurement."}, "notes": ["By symmetry, the optical modes are 30Ag, seen in Raman spectra alone; and 33Au, seen in infrared spectra alone.", "Only a few kinds of bond are examined in naming a mode's motion, so it may also stretch others.", "The lines are at their harmonic, transverse frequencies. Stability away from Γ wasn't calculated. Intensities are areas, averaged over directions and for a mole of the formula as it's written. A relative one has the largest as 100, and is null where symmetry forbids the line. Only the main shares of the kinetic energy are given.", "The values leave out spin–orbit coupling.", "The remaining notes are on the crystal's structure and ground state.", "With spin–orbit coupling a gap in r²SCAN is usually too narrow, so it needn't be nearer the real one than the gap without."], "caution": "Some of these results are doubtful; see the notes after them.", "values": {"infrared_active_lines": 33, "strongest_line_cm-1": 289, "its_intensity_km_per_mol": 1026, "total_intensity_km_per_mol": 11282, "highest_polar_longitudinal_frequency_cm-1": 712, "lines": [{"frequency_cm-1": 45, "symmetry": "Au", "relative_intensity": 13, "raman_active": false, "kinetic_energy": "Bi 88%"}, {"frequency_cm-1": 49, "symmetry": "Ag", "relative_intensity": null, "raman_active": true, "kinetic_energy": "Bi 91%"}, {"frequency_cm-1": 58, "symmetry": "Ag", "relative_intensity": null, "raman_active": true, "kinetic_energy": "Bi 98%"}, {"frequency_cm-1": 59, "symmetry": "Au", "relative_intensity": 10, "raman_active": false, "kinetic_energy": "Bi 87%"}, {"frequency_cm-1": 66, "symmetry": "Au", "relative_intensity": 3, "raman_active": false, "kinetic_energy": "Bi 76%"}, {"frequency_cm-1": 74, "symmetry": "Ag", "relative_intensity": null, "raman_active": true, "kinetic_energy": "Bi 88%"}, {"frequency_cm-1": 82, "symmetry": "Ag", "relative_intensity": null, "raman_active": true, "kinetic_energy": "Bi 91%"}, {"frequency_cm-1": 83, "symmetry": "Au", "relative_intensity": 28, "raman_active": false, "kinetic_energy": "Bi 63%, Sb 22%"}, {"frequency_cm-1": 95, "symmetry": "Ag", "relative_intensity": null, "raman_active": true, "kinetic_energy": "Bi 86%"}, {"frequency_cm-1": 97, "symmetry": "Au", "relative_intensity": 17, "raman_active": false, "kinetic_energy": "Bi 65%, Sb 22%"}, {"frequency_cm-1": 104, "symmetry": "Ag", "relative_intensity": null, "raman_active": true, "kinetic_energy": "Bi 96%"}, {"frequency_cm-1": 115, "symmetry": "Au", "relative_intensity": 7, "raman_active": false, "kinetic_energy": "O 36%, Sb 34%, Bi 31%"}, {"frequency_cm-1": 120, "symmetry": "Au", "relative_intensity": 18, "raman_active": false, "kinetic_energy": "Bi 84%"}, {"frequency_cm-1": 127, "symmetry": "Ag", "relative_intensity": null, "raman_active": true, "kinetic_energy": "O 65%, Bi 35%"}, {"frequency_cm-1": 129, "symmetry": "Au", "relative_intensity": 7, "raman_active": false, "kinetic_energy": "Bi 58%, O 29%"}, {"frequency_cm-1": 135, "symmetry": "Ag", "relative_intensity": null, "raman_active": true, "kinetic_energy": "Bi 62%, O 38%"}, {"frequency_cm-1": 140, "symmetry": "Au", "relative_intensity": 8, "raman_active": false, "kinetic_energy": "O 40%, Bi 39%, Sb 21%"}, {"frequency_cm-1": 143, "symmetry": "Ag", "relative_intensity": null, "raman_active": true, "kinetic_energy": "Bi 67%, O 33%"}, {"frequency_cm-1": 149, "symmetry": "Ag", "relative_intensity": null, "raman_active": true, "kinetic_energy": "Bi 83%, O 17%"}, {"frequency_cm-1": 162, "symmetry": "Ag", "relative_intensity": null, "raman_active": true, "kinetic_energy": "Bi 71%, O 29%"}, {"frequency_cm-1": 166, "symmetry": "Au", "relative_intensity": 77, "raman_active": false, "kinetic_energy": "O 48%, Bi 28%, Sb 24%"}, {"frequency_cm-1": 174, "symmetry": "Au", "relative_intensity": 43, "raman_active": false, "kinetic_energy": "O 78%, Sb 18%"}, {"frequency_cm-1": 193, "symmetry": "Au", "relative_intensity": 9, "raman_active": false, "kinetic_energy": "O 53%, Sb 38%"}, {"frequency_cm-1": 211, "symmetry": "Ag", "relative_intensity": null, "raman_active": true, "kinetic_energy": "O 95%"}, {"frequency_cm-1": 214, "symmetry": "Au", "relative_intensity": 51, "raman_active": false, "kinetic_energy": "O 82%"}, {"frequency_cm-1": 228, "symmetry": "Au", "relative_intensity": 54, "raman_active": false, "kinetic_energy": "O 83%"}, {"frequency_cm-1": 231, "symmetry": "Ag", "relative_intensity": null, "raman_active": true, "kinetic_energy": "O 97%"}, {"frequency_cm-1": 232, "symmetry": "Au", "relative_intensity": 51, "raman_active": false, "kinetic_energy": "O 86%"}, {"frequency_cm-1": 245, "symmetry": "Ag", "relative_intensity": null, "raman_active": true, "kinetic_energy": "O 97%"}, {"frequency_cm-1": 249, "symmetry": "Au", "relative_intensity": 4, "raman_active": false, "kinetic_energy": "Sb 61%, O 34%"}, {"frequency_cm-1": 253, "symmetry": "Ag", "relative_intensity": null, "raman_active": true, "kinetic_energy": "O 99%"}, {"frequency_cm-1": 270, "symmetry": "Au", "relative_intensity": 10, "raman_active": false, "kinetic_energy": "O 58%, Sb 39%"}, {"frequency_cm-1": 286, "symmetry": "Ag", "relative_intensity": null, "raman_active": true, "kinetic_energy": "O 96%"}, {"frequency_cm-1": 289, "symmetry": "Au", "relative_intensity": 100, "raman_active": false, "kinetic_energy": "O 84%"}, {"frequency_cm-1": 291, "symmetry": "Au", "relative_intensity": 66, "raman_active": false, "kinetic_energy": "O 73%, Sb 25%"}, {"frequency_cm-1": 302, "symmetry": "Ag", "relative_intensity": null, "raman_active": true, "kinetic_energy": "O 97%"}, {"frequency_cm-1": 312, "symmetry": "Au", "relative_intensity": 50, "raman_active": false, "kinetic_energy": "O 87%"}, {"frequency_cm-1": 322, "symmetry": "Au", "relative_intensity": 7, "raman_active": false, "kinetic_energy": "O 76%, Sb 21%"}, {"frequency_cm-1": 327, "symmetry": "Au", "relative_intensity": 23, "raman_active": false, "kinetic_energy": "O 66%, Sb 29%"}, {"frequency_cm-1": 328, "symmetry": "Ag", "relative_intensity": null, "raman_active": true, "kinetic_energy": "O 98%"}, {"frequency_cm-1": 342, "symmetry": "Ag", "relative_intensity": null, "raman_active": true, "kinetic_energy": "O 99%"}, {"frequency_cm-1": 354, "symmetry": "Ag", "relative_intensity": null, "raman_active": true, "kinetic_energy": "O 98%"}, {"frequency_cm-1": 357, "symmetry": "Au", "relative_intensity": 72, "raman_active": false, "kinetic_energy": "O 70%, Sb 27%"}, {"frequency_cm-1": 361, "symmetry": "Ag", "relative_intensity": null, "raman_active": true, "kinetic_energy": "O 99%"}, {"frequency_cm-1": 374, "symmetry": "Au", "relative_intensity": 24, "raman_active": false, "kinetic_energy": "O 75%, Sb 21%"}, {"frequency_cm-1": 383, "symmetry": "Au", "relative_intensity": 39, "raman_active": false, "kinetic_energy": "O 93%"}, {"frequency_cm-1": 399, "symmetry": "Ag", "relative_intensity": null, "raman_active": true, "kinetic_energy": "O 100%"}, {"frequency_cm-1": 416, "symmetry": "Ag", "relative_intensity": null, "raman_active": true, "kinetic_energy": "O 98%"}, {"frequency_cm-1": 445, "symmetry": "Au", "relative_intensity": 19, "raman_active": false, "kinetic_energy": "O 94%"}, {"frequency_cm-1": 475, "symmetry": "Ag", "relative_intensity": null, "raman_active": true, "kinetic_energy": "O 98%"}, {"frequency_cm-1": 487, "symmetry": "Au", "relative_intensity": 8, "raman_active": false, "kinetic_energy": "O 93%"}, {"frequency_cm-1": 517, "symmetry": "Au", "relative_intensity": 31, "raman_active": false, "kinetic_energy": "O 95%"}, {"frequency_cm-1": 534, "symmetry": "Ag", "relative_intensity": null, "raman_active": true, "kinetic_energy": "O 99%"}, {"frequency_cm-1": 541, "symmetry": "Ag", "relative_intensity": null, "raman_active": true, "kinetic_energy": "O 100%", "motion": "stretches Sb–O"}, {"frequency_cm-1": 549, "symmetry": "Ag", "relative_intensity": null, "raman_active": true, "kinetic_energy": "O 100%", "motion": "stretches Sb–O"}, {"frequency_cm-1": 580, "symmetry": "Au", "relative_intensity": 80, "raman_active": false, "kinetic_energy": "O 92%", "motion": "stretches Sb–O"}, {"frequency_cm-1": 616, "symmetry": "Au", "relative_intensity": 10, "raman_active": false, "kinetic_energy": "O 94%", "motion": "stretches Sb–O"}, {"frequency_cm-1": 618, "symmetry": "Ag", "relative_intensity": null, "raman_active": true, "kinetic_energy": "O 100%", "motion": "stretches Sb–O"}, {"frequency_cm-1": 636, "symmetry": "Au", "relative_intensity": 79, "raman_active": false, "kinetic_energy": "O 94%", "motion": "stretches Sb–O"}, {"frequency_cm-1": 651, "symmetry": "Au", "relative_intensity": 77, "raman_active": false, "kinetic_energy": "O 95%", "motion": "stretches Sb–O"}, {"frequency_cm-1": 664, "symmetry": "Au", "relative_intensity": 5, "raman_active": false, "kinetic_energy": "O 96%", "motion": "stretches Sb–O"}, {"frequency_cm-1": 706, "symmetry": "Ag", "relative_intensity": null, "raman_active": true, "kinetic_energy": "O 99%", "motion": "stretches Sb–O"}, {"frequency_cm-1": 743, "symmetry": "Ag", "relative_intensity": null, "raman_active": true, "kinetic_energy": "O 99%", "motion": "stretches Sb–O"}]}, "structure": {"cell": {"a": 6.643, "b": 7.032, "c": 7.62, "alpha": 73.5, "beta": 89.24, "gamma": 75.84}, "sites": [["Bi", "2i", 0.2611, 0.543, 0.3678], ["Bi", "2i", 0.2647, 0.4962, 0.8777], ["Bi", "2i", 0.4883, 0.009, 0.2557], ["Sb", "1a", 0, 0, 0], ["Sb", "1b", 0, 0, 0.5], ["O", "2i", 0.0942, 0.9279, 0.2687], ["O", "2i", 0.1118, 0.7026, 0.6189], ["O", "2i", 0.1141, 0.7017, 0.0355], ["O", "2i", 0.2738, 0.0576, 0.524], ["O", "2i", 0.2741, 0.0499, 0.9424], ["O", "2i", 0.4703, 0.3775, 0.1839], ["O", "2i", 0.4722, 0.3381, 0.6371]], "relaxed_in": "r²SCAN", "starting_structure": "a measured one from the Crystallography Open Database"}, "ground_state": {"method": "r²SCAN", "program": "dft", "energy_above_hull_meV_per_atom": 0, "magnetic_order": "none"}, "notes_on_the_results": {"notes": ["The second strongest line, at 580 cm⁻¹, is 80% as strong as the strongest, so a small error could make them change places.", "The Born charges, as means over directions and each element's atoms, are 4.38 for Bi, 5.42 for Sb and −2.65 for O. A line's dipole needn't follow from the mean Born charges, since their principal values run from 3.24 to 5.20 for Bi and from −3.74 to −1.50 for O.", "The remaining notes are on the crystal's structure and ground state.", "Without spin–orbit coupling, a wide gap in r²SCAN of an oxide of Bi is typically within about 10% of the measured edge of absorption."]}, "run_times": {"this_property": ["r²SCAN DFPT Γ-point phonons, permittivity and Born charges with their ground state (22 atoms, 48 k-points, further k-points of its own for the field's response): 2.1 min on 16 vCPUs (AMD EPYC)."]}}